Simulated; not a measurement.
{"formula": "LaIrAuSn2", "space_group": "P4/nmm", "property": "relaxed structure and formation energy", "method": {"name": "r²SCAN", "program": "dft", "known_error": "On alloys and other crystals with few anions or none in our tests, it missed measured formation enthalpies by 0.05 eV per atom and volumes by 1.5% on average. Its competing phases and elements may have used any of our builds. Put on one zero, their energies agreed within 0.13 meV per atom in nine of ten, but about one magnetic run in fifty ended in another state."}, "notes": ["A learned potential took the relaxation's first steps, and DFT finished it. No distortion of lower symmetry was looked for, except any that an order of spins or orbitals brings, so the crystal may be unstable against one.", "The values with spin–orbit coupling rest on a further run, with no atom moved. All the others leave it out.", "The hull is built from a list of measured and predicted phases of these elements, in the same method. Most of those were relaxed by a learned potential and then loosely by DFT, which in a few left the potential's cell as it was.", "In our tests the cohesive energies of 22 transition metals missed by 0.4 eV per atom on average, and a compound carries its elements' errors in proportion.", "The states at the Fermi level are averaged over about 0.1 eV.", "A label such as Sn1 counts that element's sites, in the structure's order.", "The formation energy is relative to double hcp La, fcc Ir, fcc Au and grey Sn.", "r²SCAN puts grey tin, the reference for Sn, about 0.1 eV per atom too far below white tin, the metal (against the real difference in Mehl et al., arXiv:2010.07168). So a metal's formation energy can be about 0.1 eV too high for each Sn atom, as our fit to measured intermetallics also finds, with a wide scatter. That changes its energy above the hull only where elemental Sn is a competing phase."], "structure": {"origin_choice": 2, "cell": {"a": 4.638, "c": 10.765}, "sites": [["La", "2c", 0.25, 0.25, 0.2547], ["Ir", "2c", 0.25, 0.25, 0.6216], ["Au", "2a", 0.75, 0.25, 0], ["Sn", "2b", 0.75, 0.25, 0.5], ["Sn", "2c", 0.25, 0.25, 0.8595]], "relaxed_in": "r²SCAN", "before_relaxation": {"source": "a calculated one from the Open Quantum Materials Database", "space_group": "P4/nmm", "origin_choice": 2, "cell": {"a": 4.662, "c": 10.844}, "sites": [["La", "2c", 0.25, 0.25, 0.2539], ["Ir", "2c", 0.25, 0.25, 0.6208], ["Au", "2a", 0.75, 0.25, 0], ["Sn", "2b", 0.75, 0.25, 0.5], ["Sn", "2c", 0.25, 0.25, 0.8577]]}}, "values": {"formation_energy_eV_per_atom": -0.717, "energy_above_hull_meV_per_atom": 0, "cohesive_energy_eV_per_atom": 4.92, "band_gap_eV": 0.0, "states_at_fermi_level_per_eV_per_atom": 0.49, "unenhanced_sommerfeld_coefficient_mJ_per_K2_per_mol_of_atoms": 1.17, "density_g_per_cm3": 10.98, "volume_Å3_per_atom": 23.15, "magnetic_order": "none", "formation_energy_with_spin_orbit_eV_per_atom": -0.713, "band_gap_with_spin_orbit_eV": 0.0, "states_at_fermi_level_with_spin_orbit_per_eV_per_atom": 0.5, "dimensions_of_bonding": 3, "is_polar": false, "nearest_neighbours_Å": {"Ir–Sn": 2.56, "Au–Sn": 2.77, "La–Sn": 3.5}, "neighbours": {"La": "8 Sn (4 at 3.50 and 4 at 3.51 Å), 4 Ir at 3.54 Å and 4 Au at 3.59 Å", "Ir": "5 Sn (1 at 2.56 and 4 at 2.66 Å) and 4 La at 3.54 Å", "Au": "4 Sn at 2.77 Å, 4 Au at 3.28 Å and 4 La at 3.59 Å", "Sn1": "4 Ir at 2.66 Å, 4 Sn at 3.28 Å and 4 La at 3.51 Å", "Sn2": "1 Ir at 2.56 Å, 4 Au at 2.77 Å and 4 La at 3.50 Å"}, "lowest_mixture_of_other_formulas": [{"formula": "LaIr2Sn4", "space_group": "Pnma", "share_of_atoms": 0.482, "formation_energy_eV_per_atom": -0.604, "structure_is_by_analogy": true}, {"formula": "LaAuSn", "space_group": "P6_3mc", "share_of_atoms": 0.186, "formation_energy_eV_per_atom": -0.956, "structure_is_from": "the Materials Project"}, {"formula": "La14Au51", "space_group": "P-6", "share_of_atoms": 0.176, "formation_energy_eV_per_atom": -0.712, "structure_is_from": "the Materials Project"}, {"formula": "LaIr2Sn2", "space_group": "P4/nmm", "share_of_atoms": 0.155, "formation_energy_eV_per_atom": -0.68, "structure_is_by_analogy": true}], "energy_above_that_mixture_meV_per_atom": -16}, "notes_on_the_results": {"notes": ["Another structure of this formula, one from OQMD in space group P2_1/m, is level with the crystal, and has nearly the same volume.", "No lower state came from starting with parallel or opposed spins."]}, "run_times": {"relaxation_and_ground_state": ["The learned potential PET-MAD, first guess at the structure, which DFT may not use (10 atoms): 11 s on 4 vCPUs (AMD EPYC).", "r²SCAN single point, 7 runs (10 atoms): from 13 s (144 k-points, light settings) to 27 s (144 k-points, spin-polarised, light settings) on 4 vCPUs (AMD EPYC), summing to 2.4 min.", "r²SCAN single point, 4 runs (20 atoms, 72 k-points, spin-polarised, light settings): 13 to 26 s each on 16 vCPUs (AMD EPYC), summing to 75 s.", "r²SCAN relaxation (10 atoms, 192 k-points, 5 steps): 9 s on 16 vCPUs (AMD EPYC).", "r²SCAN single point with band energies (10 atoms, 196 k-points, bands at 111 k-points): 15 s on 16 vCPUs (AMD EPYC).", "r²SCAN single point with density of states (10 atoms, 147 k-points, 1,176-point k-mesh for the density of states): 10 s on 16 vCPUs (AMD EPYC).", "r²SCAN+SOC single point with density of states (10 atoms, 147 k-points, 1,176-point k-mesh for the density of states): 36 s on 16 vCPUs (AMD EPYC).", "Together these used 49 vCPU-minutes."]}}